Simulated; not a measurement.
{"material": "amorphous SiO₂/largely crystalline HfO₂ with an oxide layer of 75% La and 25% Mg", "family": "dipole layers between amorphous silica and largely crystalline hafnia", "design": {"dopant": "La", "codopant": "Mg", "share": 25}, "added_cations_1e14_per_cm2": {"La": 5.44, "Mg": 1.81}, "method": "Learned potentials made this structure. NEP89 quenched the two films, and PET-MAD relaxed them, and then, with every mass set to 25 u, melted the middle of the stack at 5000 K, held it at 3200 K for 4.5 ps, cooled it to 1400 K in 9 ps and then to 100 K, and relaxed it. r²SCAN at 500 eV (PAW, Γ point, dipole correction) then relaxed it for up to 12 steps, towards 0.12 eV/Å. Atoms tagged 0 stayed where the potentials put them, and those tagged 2 moved as one body. The undoped stacks' and crystalline oxides' values were calculated beforehand in the DFT code, with the same PAW files. A threshold shift is the vacuum step of a blank, which is the same stack with a layer of HfO₂, less this stack's.", "check_against_measurements": "This method missed its check: for six elements, differences between mean shifts were 0.32 V off, where 0.25 was allowed and predicting no change gives 0.44. That supports a large change's direction, and not its size. The other quantities are unchecked.", "limits": "There is no silicon channel, gate metal or fixed charge, and the layer was put at the interface by hand. The potentials have no explicit long-range electrostatics. PET-MAD's energies favour large dipoles more than r²SCAN's do, so it probably exaggerates differences between layers. The slab's free faces can set its gap. The melt's height is fixed by an assumed volume for each oxide, which the added thickness mostly repeats.", "note": "This is one small glass. Its step scatters from glass to glass by 0.6 to 1.2 V, depending on the layer, so only the mean of many is a prediction. A state's shares are as the DFT code divides it among the atoms, and another division would give other shares.", "zero_of_the_shifts": "The blank only adds HfO₂ to HfO₂, which should shift nothing, yet its vacuum step lies 0.26 ± 0.05 V from that of the stack with no layer, for an unknown cause. So the zero of these shifts is unsure by about that much, and those from the blank were mostly more negative than the measured ones.", "threshold_shift_of_all_cells_V": {"mean": -0.544, "standard_error": 0.069, "cells": 126, "mean_from_the_stack_with_no_layer": -0.279}, "r2SCAN": {"vacuum_step_hafnia_less_silica_eV": -0.887, "slab_gap_eV": 4.08, "highest_filled_state_shares": {"O": 0.94, "Si": 0.0, "Hf": 0.05, "Mg": 0.0, "La": 0.01}, "lowest_empty_state_shares": {"O": 0.39, "Si": 0.0, "Hf": 0.55, "Mg": 0.0, "La": 0.06}, "threshold_shift_V": -0.793, "largest_force_left_eV_per_angstrom": 0.11, "dopants": {"La": {"effective_coordination_number": 5.83, "oxygen_bond_angstrom": 2.451, "share_of_its_oxygens_on_Si": 0.29, "share_of_its_oxygens_on_Hf": 0.82}, "Mg": {"effective_coordination_number": 4.04, "oxygen_bond_angstrom": 2.032, "share_of_its_oxygens_on_Si": 0.25, "share_of_its_oxygens_on_Hf": 0.75}}, "Si_O_Si_bridges": 43, "oxygens_on_one_Si": 10, "O_O_bonds": 0}, "structure_from_the_learned_potentials": {"cell_angstrom": [10.5, 10.5, 29.0], "elements": "O O Si O O Si O Si Si O O O Si O O O O O O O O O O Si O O O O O Si Si O Si Si O O O O Si O O O O Si Si O Si Si Si O O Si Si O Si O O O Si O O O Si O Si O O Si O O O Si O O Hf O O O Hf O Hf O O O O O O Hf O O Hf O O O O O Hf O Hf O Hf O Hf O Hf Hf O Hf Hf Hf O Hf O O Hf O O Hf O Hf O Hf O O O O O O O O Hf Hf O Hf O O O O Hf O Hf O O O O Mg La La O La O O O O La La O O Mg O O La O", "tags": "1011100100000111101111000110011001011110001000101000001011010010000110101212212112111221121111211222112222122221212121221122122111121112222112121111111111111111111", "positions_angstrom": [[2.292, 1.899, 12.486], [4.267, 9.809, 8.757], [3.596, 1.55, 11.53], [6.095, 0.237, 14.558], [8.642, 0.303, 13.442], [1.011, 0.326, 6.71], [6.202, 9.382, 6.837], [9.326, 10.248, 12.076], [4.406, 6.244, 7.179], [1.91, 1.123, 5.609], [3.037, 5.492, 7.57], [6.726, 3.792, 5.149], [10.164, 8.204, 6.597], [0.934, 6.171, 10.035], [0.242, 9.489, 12.353], [2.873, 9.687, 13.0], [10.108, 3.741, 10.782], [7.624, 4.59, 7.567], [2.13, 8.989, 10.472], [1.259, 3.014, 14.759], [4.834, 0.946, 12.368], [2.948, 0.89, 10.218], [8.337, 10.475, 7.827], [10.288, 6.881, 9.139], [7.386, 8.302, 8.876], [1.765, 3.828, 9.248], [8.208, 9.256, 11.327], [5.408, 3.419, 7.431], [9.9, 5.67, 8.133], [1.367, 7.078, 14.42], [2.56, 2.577, 13.947], [10.489, 1.35, 7.416], [3.357, 1.663, 6.135], [0.972, 4.581, 10.416], [8.288, 2.269, 6.496], [4.065, 3.046, 10.998], [1.925, 4.6, 11.722], [4.458, 5.546, 11.556], [7.814, 7.971, 10.395], [9.252, 4.658, 5.645], [2.946, 2.609, 7.416], [0.332, 9.541, 5.984], [3.589, 3.85, 13.477], [2.288, 4.052, 7.745], [7.985, 3.82, 6.177], [8.599, 2.178, 9.131], [9.069, 2.409, 10.694], [4.647, 9.438, 7.216], [2.75, 10.061, 9.347], [0.233, 6.815, 5.962], [1.908, 10.267, 7.934], [6.268, 4.406, 8.42], [8.918, 1.454, 7.734], [4.84, 5.424, 5.813], [3.491, 4.273, 11.855], [10.433, 8.205, 8.212], [0.039, 6.161, 14.565], [6.47, 4.379, 10.04], [7.622, 9.087, 7.491], [9.164, 7.092, 10.285], [4.16, 0.255, 6.363], [5.475, 5.844, 8.387], [1.765, 8.917, 12.113], [4.175, 7.852, 6.969], [10.364, 5.351, 6.601], [8.543, 8.26, 6.438], [1.026, 4.237, 6.744], [6.104, 5.489, 11.219], [6.625, 7.019, 10.957], [4.233, 2.712, 5.219], [9.753, 0.969, 11.075], [5.255, 3.833, 5.834], [1.467, 8.441, 15.391], [6.718, 0.705, 23.79], [4.302, 0.255, 18.291], [6.721, 4.204, 23.8], [1.467, 0.703, 23.791], [4.976, 2.254, 18.304], [2.762, 9.445, 23.422], [7.436, 1.744, 17.133], [4.721, 4.533, 18.18], [9.488, 2.453, 22.031], [5.444, 0.488, 20.164], [2.707, 0.918, 19.403], [0.621, 2.51, 17.991], [9.159, 7.705, 23.843], [6.766, 5.951, 21.839], [7.132, 3.651, 16.312], [5.69, 4.065, 20.089], [6.763, 9.455, 21.833], [1.23, 5.922, 19.566], [10.009, 5.909, 18.498], [3.047, 8.972, 18.665], [5.618, 7.739, 20.294], [6.767, 2.461, 21.837], [0.251, 9.761, 18.072], [6.578, 2.179, 19.624], [1.515, 5.949, 21.839], [2.765, 2.449, 23.425], [6.719, 7.706, 23.792], [6.786, 9.195, 19.729], [7.276, 2.709, 14.521], [8.014, 9.451, 23.417], [4.235, 9.447, 22.031], [0.101, 0.703, 22.317], [8.015, 2.451, 23.421], [5.8, 9.465, 17.978], [8.015, 5.952, 23.424], [2.763, 5.947, 23.426], [0.1, 7.702, 22.318], [3.908, 7.699, 23.849], [4.262, 10.12, 14.433], [3.913, 4.197, 23.851], [4.481, 6.448, 17.37], [5.349, 7.699, 22.321], [0.515, 7.814, 20.127], [4.237, 5.949, 22.038], [7.91, 0.467, 15.431], [1.466, 7.699, 23.794], [0.104, 4.202, 22.321], [7.022, 5.604, 15.23], [1.465, 9.712, 19.662], [9.159, 0.699, 23.842], [9.486, 9.453, 22.025], [8.137, 9.164, 16.077], [3.907, 0.694, 23.844], [1.517, 2.459, 21.838], [1.767, 6.709, 17.792], [0.337, 4.194, 20.266], [4.996, 3.986, 16.265], [3.122, 7.85, 16.803], [5.354, 4.201, 22.325], [2.719, 4.347, 19.049], [1.615, 2.631, 19.687], [3.479, 10.087, 16.463], [4.24, 2.452, 22.037], [1.513, 9.45, 21.835], [9.163, 4.2, 23.845], [5.349, 0.699, 22.319], [8.041, 7.845, 18.856], [9.324, 1.423, 18.337], [1.47, 4.202, 23.799], [9.066, 4.107, 15.998], [9.487, 5.952, 22.035], [7.965, 0.467, 19.49], [9.917, 7.949, 18.32], [0.666, 4.658, 16.429], [8.656, 4.51, 13.629], [9.675, 1.039, 16.308], [1.159, 0.301, 15.835], [6.731, 5.033, 17.901], [3.253, 1.416, 14.833], [1.695, 7.436, 12.839], [7.958, 2.689, 11.806], [6.756, 7.524, 16.727], [4.86, 5.663, 14.533], [2.567, 6.23, 15.186], [4.621, 8.163, 15.177], [6.671, 1.607, 12.947], [8.371, 3.053, 19.179], [6.659, 5.084, 12.658], [7.997, 5.423, 19.75], [0.24, 0.923, 20.152]]}, "structure_after_r2SCAN": {"cell_angstrom": [10.5, 10.5, 29.0], "elements": "O O Si O O Si O Si Si O O O Si O O O O O O O O O O Si O O O O O Si Si O Si Si O O O O Si O O O O Si Si O Si Si Si O O Si Si O Si O O O Si O O O Si O Si O O Si O O O Si O O Hf O O O Hf O Hf O O O O O O Hf O O Hf O O O O O Hf O Hf O Hf O Hf O Hf Hf O Hf Hf Hf O Hf O O Hf O O Hf O Hf O Hf O O O O O O O O Hf Hf O Hf O O O O Hf O Hf O O O O Mg La La O La O O O O La La O O Mg O O La O", "tags": "1011100100000111101111000110011001011110001000101000001011010010000110101212212112111221121111211222112222122221212121221122122111121112222112121111111111111111111", "positions_angstrom": [[2.406, 1.924, 12.384], [4.267, 9.809, 8.757], [3.662, 1.595, 11.377], [6.321, 0.239, 14.286], [8.976, 0.346, 13.374], [1.011, 0.326, 6.71], [6.202, 9.382, 6.837], [9.491, 10.258, 11.974], [4.406, 6.244, 7.179], [1.91, 1.123, 5.609], [3.037, 5.492, 7.57], [6.726, 3.792, 5.149], [10.164, 8.204, 6.597], [0.955, 6.185, 10.014], [0.351, 9.402, 12.199], [2.932, 9.729, 12.897], [10.16, 3.763, 10.786], [7.624, 4.59, 7.567], [2.225, 8.953, 10.379], [1.474, 2.956, 14.64], [4.926, 0.966, 12.152], [2.924, 0.936, 10.122], [8.337, 10.475, 7.827], [10.288, 6.881, 9.139], [7.386, 8.302, 8.876], [1.772, 3.825, 9.239], [8.294, 9.32, 11.271], [5.408, 3.419, 7.431], [9.9, 5.67, 8.133], [1.568, 7.014, 14.22], [2.781, 2.574, 13.828], [10.489, 1.35, 7.416], [3.357, 1.663, 6.135], [1.022, 4.604, 10.412], [8.288, 2.269, 6.496], [4.105, 3.098, 10.835], [2.009, 4.631, 11.686], [4.522, 5.597, 11.442], [7.852, 8.017, 10.392], [9.252, 4.658, 5.645], [2.946, 2.609, 7.416], [0.332, 9.541, 5.984], [3.775, 3.844, 13.337], [2.288, 4.052, 7.745], [7.985, 3.82, 6.177], [8.599, 2.178, 9.131], [9.164, 2.396, 10.653], [4.647, 9.438, 7.216], [2.763, 10.075, 9.312], [0.233, 6.815, 5.962], [1.908, 10.267, 7.934], [6.268, 4.406, 8.42], [8.918, 1.454, 7.734], [4.84, 5.424, 5.813], [3.581, 4.311, 11.748], [10.433, 8.205, 8.212], [0.231, 6.114, 14.341], [6.538, 4.393, 10.012], [7.622, 9.087, 7.491], [9.174, 7.092, 10.286], [4.16, 0.255, 6.363], [5.475, 5.844, 8.387], [1.887, 8.886, 12.003], [4.175, 7.852, 6.969], [10.364, 5.351, 6.601], [8.543, 8.26, 6.438], [1.026, 4.237, 6.744], [6.166, 5.525, 11.16], [6.667, 7.074, 10.976], [4.233, 2.712, 5.219], [9.919, 0.977, 10.965], [5.255, 3.833, 5.834], [1.664, 8.37, 15.173], [7.114, 0.693, 23.449], [4.632, 0.257, 17.974], [7.117, 4.193, 23.459], [1.863, 0.691, 23.45], [5.232, 2.286, 18.024], [3.159, 9.434, 23.08], [7.638, 1.74, 16.983], [5.008, 4.574, 17.916], [9.884, 2.441, 21.69], [5.815, 0.476, 19.813], [3.072, 0.894, 19.128], [0.993, 2.503, 17.685], [9.556, 7.693, 23.502], [7.162, 5.94, 21.497], [7.417, 3.654, 16.141], [6.022, 4.064, 19.78], [7.159, 9.443, 21.492], [1.557, 5.914, 19.282], [10.338, 5.865, 18.21], [3.462, 8.955, 18.413], [6.076, 7.704, 19.935], [7.163, 2.449, 21.495], [0.719, 9.691, 17.697], [6.9, 2.186, 19.263], [1.911, 5.937, 21.497], [3.161, 2.437, 23.083], [7.115, 7.694, 23.451], [7.184, 9.224, 19.379], [7.457, 2.703, 14.38], [8.41, 9.44, 23.076], [4.631, 9.436, 21.69], [0.497, 0.691, 21.976], [8.412, 2.439, 23.08], [6.162, 9.507, 17.64], [8.411, 5.94, 23.082], [3.16, 5.935, 23.085], [0.496, 7.69, 21.976], [4.304, 7.687, 23.507], [4.484, 10.116, 14.187], [4.309, 4.185, 23.509], [4.737, 6.457, 17.048], [5.745, 7.687, 21.98], [0.859, 7.81, 19.816], [4.634, 5.937, 21.697], [8.111, 0.48, 15.254], [1.863, 7.687, 23.452], [0.5, 4.19, 21.98], [7.331, 5.6, 15.012], [1.838, 9.694, 19.331], [9.556, 0.687, 23.501], [9.882, 9.441, 21.684], [8.422, 9.148, 15.732], [4.304, 0.682, 23.503], [1.914, 2.447, 21.496], [2.027, 6.771, 17.534], [0.719, 4.156, 19.939], [5.269, 3.993, 16.031], [3.387, 7.878, 16.538], [5.75, 4.189, 21.984], [3.031, 4.373, 18.707], [2.01, 2.619, 19.362], [3.715, 10.061, 16.185], [4.636, 2.44, 21.696], [1.909, 9.438, 21.493], [9.559, 4.188, 23.503], [5.745, 0.687, 21.977], [8.451, 7.898, 18.478], [9.672, 1.504, 18.109], [1.866, 4.19, 23.458], [9.332, 4.043, 15.756], [9.884, 5.94, 21.693], [8.354, 0.5, 19.245], [10.346, 7.902, 17.924], [0.93, 4.64, 16.229], [8.844, 4.522, 13.45], [9.892, 1.028, 16.129], [1.341, 0.243, 15.498], [7.003, 5.123, 17.622], [3.55, 1.438, 14.658], [1.893, 7.391, 12.651], [8.046, 2.646, 11.743], [7.068, 7.522, 16.44], [5.085, 5.667, 14.38], [2.767, 6.158, 14.955], [4.841, 8.163, 14.87], [6.697, 1.699, 12.836], [8.683, 3.131, 18.835], [6.729, 5.028, 12.554], [8.296, 5.513, 19.431], [0.604, 0.919, 19.799]]}, "run_times": ["melt and quench of 2 cells with the learned potential PET-MAD, 64 runs (163 atoms): 2,056 to 5,463 s each on 4 vCPUs (AMD EPYC, Intel Xeon).", "r²SCAN relaxation, 126 runs (163 atoms): 130 to 1,142 s each on 16 vCPUs (AMD EPYC, Intel Xeon).", "HSE06 single point, 4 runs (163 atoms): 418 to 1,018 s each on 16 vCPUs (AMD EPYC, Intel Xeon)."]}